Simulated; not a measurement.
{"formula": "FePS3", "space_group": "C2/m", "property": "the paramagnet's gap, local moments and mass enhancement, from its d electrons' repulsion", "method": {"name": "DFT+DMFT, starting from the crystal as relaxed in r²SCAN+rVV10", "program": "w2dynamics 1.1.5; Quantum ESPRESSO 7.5; TRIQS 4.0.2", "settings": {"double_counting": "following", "bands": "pbesol", "kelvin": 600, "anion_u": true}, "run_in": "PBEsol+DMFT at 600 K", "by_quantity": ["band gap: PBEsol+DMFT at 600 K, paramagnetic"], "in_general": "Dynamical mean-field theory solves open d shells' density–density repulsion by quantum Monte Carlo, without magnetic order, spin–orbit coupling or correlations between atoms. It starts from DFT, with a fixed U lowering anions' p levels. U is from linear response (±0.5 eV), and J 70% of the atom's. Gaps are mostly within 1 eV of measurement (Fe₂O₃'s is nearly doubled), γ within about threefold. Some Mott insulators stay metallic. This calculation starts from PBEsol's bands. In our tests its gaps on r²SCAN's and PBEsol's bands differed by up to about 0.8 eV, either way. On r²SCAN's its γ was lower in 9 of 10 metals, typically by 15%, and so further below measurement in 8. On r²SCAN's bands over a third of the high-spin oxides of Mn, Fe and Co didn't settle, and so got no values. On PBEsol's, the fluoride MnF₂'s gap is 2 to 4 eV too narrow. Quantum ESPRESSO gives the bands and U. TRIQS gives the orbitals and lattice sums, and w2dynamics the Monte Carlo, which TRIQS repeats. Our own scripts run the loop, fit the self-energy, and derive gaps, masses and γ.", "caveats": ["A broad band may give none, though it holds many states. The gap is found from a self-energy that is continued from imaginary frequencies, so gaps that differ by under about 0.4 eV may differ only by noise.", "Hund's coupling, the double counting and the use of a U on anions were chosen here to suit measured gaps, masses and heat capacities, perhaps including this crystal's."]}, "values": {"paramagnet's_state_by_DMFT_(insulator_semimetal_bad_metal_damped_metal_or_Fermi_liquid)": "insulator", "paramagnet's_gap_by_DMFT_in_eV": 1.3, "magnetic_ions'_share_of_the_states_at_the_poorer_edge_of_the_gap_by_DMFT_taken_as_0_if_there_is_no_gap_or_a_wide_band_sets_it_in_%": 46, "mass_enhancement_by_DMFT": null, "electronic_heat_capacity_coefficient_γ_by_DMFT_per_formula_unit_in_mJ/(mol_K²)": null, "paramagnet's_largest_lasting_local_moment_along_one_axis_by_DMFT_in_μB": 3.8, "largest_instantaneous_local_moment_along_one_axis_by_DMFT_in_μB": 3.81}, "structure": {"cell": {"a": 5.864, "b": 10.302, "c": 6.697, "beta": 107.3}, "sites": [["Fe", "4g", 0, 0.1762, 0], ["P", "4i", 0.4467, 0, 0.829], ["S", "4i", 0.239, 0, 0.2395], ["S", "8j", 0.2476, 0.3336, 0.2481]], "relaxed_in": "r²SCAN+rVV10", "starting_structure": "a measured one from the Crystallography Open Database"}, "notes_on_the_results": {"notes": ["DFT+DMFT of the paramagnet at 600 K, by w2dynamics and TRIQS on Quantum ESPRESSO's PBEsol bands without spin. A fixed U, from linear response in other compounds, acts on the p shells: 2 eV on P and 3 eV on S. The d shells have U from linear response and J at 70% of the free atom's: 6.7 and 0.82 eV for Fe.", "The paramagnet is an insulator, with a gap of 1.3 eV, where the bands have none. In their nearest 0.5 eV, the main bodies of states are 89% Fe d on the filled side and 46% Fe d on the empty one.", "Fe's d shell holds 6.11 electrons with its share of the bonds (6.83 in the bands), and that number fluctuates by ±0.48. Electrons in each orbital, lowest level first: t₂g 1.39; t₂g 1.39; t₂g 1.17; eg 1.07; eg 1.08.", "Fe's moment is 3.81 μB at any instant, as a root mean square along one axis, and 3.77 μB of that lasts rather than being screened. Its d states peak at about −3.5, −1.8, −0.8 and +1.7 eV from the middle of the gap. Peaks that lie over 1 eV away are rough, and may merge. A broad band may give none, though it holds many states. The gap is found from a self-energy that is continued from imaginary frequencies, so gaps that differ by under about 0.4 eV may differ only by noise."]}, "run_times": {"this_calculation": ["Quantum ESPRESSO, DFPT@PBEsol linear-response Hubbard U with its ground state (10 atoms, 1 perturbed atom, coarse k- and q-meshes): 4.2 min on 16 vCPUs (AMD EPYC)."]}}